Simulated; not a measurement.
{"formula": "FeO", "space_group": "C2/m", "property": "an error bar on a formation energy", "method": {"name": "BEEF-vdW's ensemble, starting from the crystal as relaxed in r²SCAN+U (U = 2.5 eV on Fe)", "program": "VASP 6.6.1", "settings": {"compare": "elements"}, "run_in": "BEEF-vdW", "as_run": ["Energies in BEEF-vdW, by VASP. Each spread is one standard deviation over its ensemble of functionals, with the structures and densities held.", "The crystal was relaxed again in BEEF-vdW, from its ground state's magnetic order, and its volume fell by 4.2% and its space group became R-3m.", "In BEEF-vdW the crystal relaxed again into space group R-3m. So a difference from a value for the ground state's structure may be partly the structure's."], "by_quantity": ["formation energy: BEEF-vdW, with its ensemble's spread"], "in_general": "The crystal, its elements and competing phases are relaxed in BEEF-vdW, which has an ensemble of variants (Wellendorff et al., 2012). All variants are GGAs with the same dispersion, so their spread misses shared errors. Of our 124 nonmagnetic compounds, 65% had a measured enthalpy within one spread. BEEF-vdW's formation enthalpies averaged 0.18 eV per atom too shallow for insulators, 0.12 for carbides, nitrides and borides, and about right for intermetallics. VASP gives the energies, their parts, forces and stresses, and ASE makes the ensemble's members from the parts. Our own scripts step the structures to their minima, take differences between phases, and work out the members' spread and shares.", "caveats": ["Real wüstite lacks some of its Fe. This is ideal FeO, starting from the slightly rhombohedral cell that was measured at 10 K."]}, "notes": ["Energies in BEEF-vdW, by VASP. Each spread is one standard deviation over its ensemble of functionals, with the structures and densities held.", "It wasn't set against any competing phase.", "BEEF-vdW is run without the Hubbard U that the ground state had on Fe, so a partly filled shell's gap may shrink or close.", "All the ensemble's functionals are GGAs, so its spread leaves out what a U or exact exchange would do to d or f electrons with moments. Our 124 test compounds had no moments."], "values": {"formation_energy_in_BEEF-vdW_in_eV_per_atom": "-0.922 (relaxed again into space group R-3m)", "spread_of_the_formation_energy_over_BEEF-vdW's_ensemble_in_eV_per_atom": "0.252 (relaxed again into space group R-3m)"}, "structure": {"cell": {"a": 5.113, "b": 3.202, "c": 3.185, "beta": 127.23}, "sites": [["Fe", "2a", 0, 0, 0], ["O", "2d", 0, 0.5, 0.5]], "relaxed_in": "r²SCAN+U (U = 2.5 eV on Fe)", "starting_structure": "a measured one from the Crystallography Open Database"}, "notes_on_the_results": {"notes": ["The crystal was relaxed again in BEEF-vdW, from its ground state's magnetic order, and its volume fell by 4.2% and its space group became R-3m.", "Formation energy: −0.922 eV per atom, with a spread of 0.252, from ferromagnetic bcc Fe (space group Im-3m) and O₂ molecules.", "In BEEF-vdW the crystal relaxed again into space group R-3m. So a difference from a value for the ground state's structure may be partly the structure's."], "on_the_method": {"uncertainty_of_the_calculation": {"formation energy": "0.25 eV per atom"}}}, "run_times": {"this_calculation": ["VASP, BEEF-vdW single point (4 atoms, 108 k-points, spin-polarised, light settings): 46 s on 16 vCPUs (AMD EPYC).", "The learned potential PET-OMat, finite-difference Hessian to precondition DFT's relaxation, 3 runs (4 atoms): 7 to 9 s each on 4 vCPUs (AMD EPYC), summing to 25 s.", "VASP, BEEF-vdW relaxation, 3 runs (4 atoms, spin-polarised): from 4.2 min (500 k-points, 4 steps) to 9.4 min (500 k-points, 9 steps) on 16 vCPUs, summing to 19 min.", "VASP, BEEF-vdW single point with its error ensemble, 3 runs (spin-polarised): from 33 s (1 atom, 21×21×21 k-mesh) to 4.4 min (2 atoms, 1 k-point) on 16 vCPUs (AMD EPYC), summing to 6.7 min.", "Together these used 7.0 vCPU-hours."]}}